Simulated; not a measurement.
{"formula": "Ba2La(CO3)3F", "space_group": "P2_1/m", "property": "electric field gradients and quadrupole couplings", "method": {"name": "r²SCAN", "program": "dft", "known_error": "In our tests on 74 crystals, 83 quadrupole couplings of various elements lay typically 10% from the measured ones, and within 25% four times in five, though small ones can be far off."}, "notes": ["The gradients are for atoms at rest. Vzz is the tensor's principal value of largest size. A coupling is the size of eQVzz/h, for the isotope's tabulated quadrupole moment Q (Stone, IAEA, INDC(NDS)-0833, 2021). A site's number counts its element's sites in the structure's order.", "The remaining notes are on the crystal's structure and ground state.", "The gap in r²SCAN is typically 20 to 30% too narrow, by our tests."], "caution": "Some of these results are doubtful; see the notes after them.", "structure": {"cell": {"a": 6.656, "b": 5.118, "c": 13.144, "beta": 102.62}, "sites": [["Ba", "2e", 0.2152, 0.25, 0.4251], ["Ba", "2e", 0.2742, 0.25, 0.0835], ["La", "2e", 0.2262, 0.25, 0.7384], ["C", "2e", 0.6681, 0.25, 0.372], ["C", "2e", 0.7459, 0.25, 0.0718], ["C", "2e", 0.7856, 0.25, 0.7734], ["O", "2e", 0.611, 0.25, 0.799], ["O", "2e", 0.8084, 0.25, 0.3172], ["O", "2e", 0.8664, 0.25, 0.0086], ["O", "4f", 0.122, 0.5338, 0.2375], ["O", "4f", 0.3216, 0.5322, 0.8989], ["O", "4f", 0.4016, 0.5309, 0.6039], ["F", "2e", 0.9813, 0.25, 0.5711]], "relaxed_in": "r²SCAN", "starting_structure": "a calculated one from the Materials Project"}, "values": {"sites": {"Ba1": {"Vzz_1e21_V_per_m2": 6.43, "asymmetry": 0.93, "isotope": "137Ba", "quadrupole_coupling_size_MHz": 36.7, "highest_NQR_line_MHz": 20.8}, "Ba2": {"Vzz_1e21_V_per_m2": 5.95, "asymmetry": 0.67, "isotope": "137Ba", "quadrupole_coupling_size_MHz": 33.9, "highest_NQR_line_MHz": 18.2}, "La": {"Vzz_1e21_V_per_m2": -6.76, "asymmetry": 0.24, "Vzz_axis": "at 12° to its shortest bond (to F)", "isotope": "139La", "quadrupole_coupling_size_MHz": 33.7, "highest_NQR_line_MHz": 7.18}, "C1": {"Vzz_1e21_V_per_m2": 3.06, "asymmetry": 0.13}, "C2": {"Vzz_1e21_V_per_m2": 3.04, "asymmetry": 0.14}, "C3": {"Vzz_1e21_V_per_m2": 3.03, "asymmetry": 0.01}, "O1": {"Vzz_1e21_V_per_m2": 11.8, "asymmetry": 0.85, "isotope": "17O", "quadrupole_coupling_size_MHz": 7.29, "highest_NQR_line_MHz": 1.98}, "O2": {"Vzz_1e21_V_per_m2": 10.8, "asymmetry": 0.7, "isotope": "17O", "quadrupole_coupling_size_MHz": 6.71, "highest_NQR_line_MHz": 1.86}, "O3": {"Vzz_1e21_V_per_m2": -12.0, "asymmetry": 0.9, "isotope": "17O", "quadrupole_coupling_size_MHz": 7.42, "highest_NQR_line_MHz": 1.99}, "O4": {"Vzz_1e21_V_per_m2": 11.0, "asymmetry": 0.89, "isotope": "17O", "quadrupole_coupling_size_MHz": 6.8, "highest_NQR_line_MHz": 1.83}, "O5": {"Vzz_1e21_V_per_m2": 11.8, "asymmetry": 0.95, "isotope": "17O", "quadrupole_coupling_size_MHz": 7.33, "highest_NQR_line_MHz": 1.95}, "O6": {"Vzz_1e21_V_per_m2": 10.9, "asymmetry": 0.91, "isotope": "17O", "quadrupole_coupling_size_MHz": 6.76, "highest_NQR_line_MHz": 1.81}, "F": {"Vzz_1e21_V_per_m2": 0.96, "asymmetry": 0.88}}}, "ground_state": {"method": "r²SCAN", "program": "dft", "energy_above_hull_meV_per_atom": 0, "magnetic_order": "none"}, "notes_on_the_results": {"notes": ["Where the asymmetry is near 1, Vzz's sign and axis say little."]}, "run_times": {"this_property": ["r²SCAN single point with electric field gradients (32 atoms, 100 k-points): 13 s on 16 vCPUs (AMD EPYC)."]}}